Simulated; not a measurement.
{"formula": "LaCuS2", "space_group": "Pnma", "property": "band gap", "method": {"name": "HSE06, without phonons or spin–orbit coupling, but for the values that name the coupling", "program": "dft", "known_error": "In our tests on 80 compounds of Cu or Ag, HSE06 missed the measured gap by 0.35 eV on average, and was usually too narrow."}, "notes": ["HSE06's band edges were sought on its k-mesh, at points where the ground state's bands lie at or near their edges, and where its own levels pointed to a narrower gap. So a place that symmetry doesn't fix is usually taken from those bands, and is only rough.", "Coordinates of k are in the reciprocal axes of the conventional cell."], "caution": "The crystal's structure or ground state is in some doubt; see the notes after the results.", "values": {"band_gap_eV": 2.64, "gap_type": "indirect", "valence_top_at": "Γ", "conduction_bottom_at": "near k = (0, 0, 0.2)", "least_direct_gap_eV": 2.68, "least_direct_gap_at": "Γ", "band_gap_with_spin_orbit_eV": 2.63}, "structure": {"cell": {"a": 14.406, "b": 4.114, "c": 6.318}, "sites": [["La", "4c", 0.1359, 0.25, 0.0162], ["Cu", "4c", 0.459, 0.25, 0.1266], ["S", "4c", 0.3076, 0.25, 0.242], ["S", "4c", 0.468, 0.25, 0.7546]], "relaxed_in": "r²SCAN", "starting_structure": "a guess, made by putting other elements into another crystal's structure, and relaxing or resizing it with learned potentials"}, "ground_state": {"method": "r²SCAN", "program": "dft", "energy_above_hull_meV_per_atom": 78, "band_gap_eV": 1.9, "magnetic_order": "none"}, "notes_on_the_results": {"notes": ["At their nearest, the two edges' k-points lie 0.20 Å⁻¹ apart.", "The gap with spin–orbit coupling is HSE06's, less the 0.01 eV that the coupling takes from the gap in r²SCAN on this structure.", "The remaining notes are on the crystal's structure and ground state.", "The crystal lies 78 meV per atom above another structure of this formula, one from our own calculations in space group Pnma too but with its atoms arranged differently.", "Another structure of this formula, a measured one (COD 2107253) in space group P2_1/c, lies 66 meV per atom below the crystal."]}, "run_times": {"this_property": ["HSE06 single point with band energies (16 atoms, 24 k-points, bands at 7 k-points): 25 s on 16 vCPUs (AMD EPYC).", "r²SCAN+SOC single point with band energies (16 atoms, 24 k-points, with a search for the band edges over many further k-points): 26 s on 16 vCPUs (AMD EPYC).", "Together these used 14 vCPU-minutes.", "Of these, the runs added for a study of the band edges with spin–orbit coupling (methods run: r²SCAN+SOC) used 6.9 vCPU-minutes.", "A calculation may also rest on runs that weren't added for it."]}}